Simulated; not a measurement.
{"series": "Ions by the loss of Cl from MoClL (L neutral), in the gas", "what_changes": "the ligand L", "about": "These values are gathered from the members' own records, and the series may have further members that aren't given here. A pair of members is compared in the methods that have both. The methods disagree on it if two put it in opposite orders, each by more than any stated margin, and it's otherwise too close to tell if one is within that margin. Signs are counted likewise. A percentage is null where the mean size is within the margin. Agreement between methods doesn't show that they're right.", "quantities": [{"quantity": "the threshold at 0 K of dissociative attachment, with the electron on what is lost, in eV", "methods_and_checks": ["A threshold is the least energy that an electron has to bring for the parts at rest, with no barrier or resonance calculated, and a negative one means that the step gives out energy. Single points in PySCF, in a triple-zeta basis with diffuse functions (quadruple zeta for CCSD(T)), on ωB97X-D3(BJ) structures, with a shared spin–orbit shift and, unless the value is vertical, zero-point energy. A member may never have been made. Each ion has the lowest form that any start reached. Other isomers weren't searched for, and may lie lower. Thresholds of attachment aren't checked against measurements."], "members": [{"member": "e⁻ + MoCl(CO) → Mo(CO) + Cl⁻ (L = CO, carbonyl)", "ωB97M-V": 1.32, "PBE0-D3(BJ)": 1.23, "r²SCAN-D4": 1.23, "B2GP-PLYP-D3(BJ)": 1.37, "CCSD(T)": 1.3}, {"member": "e⁻ + MoCl(PMe3) → Mo(PMe3) + Cl⁻ (L = PMe3, trimethylphosphine)", "note": "The quintet of Mo(PMe3) lies too close to its septet to be sure of its spin.", "ωB97M-V": 1.47, "PBE0-D3(BJ)": 1.48, "r²SCAN-D4": 1.45, "B2GP-PLYP-D3(BJ)": 1.58, "CCSD(T)": 1.49}, {"member": "e⁻ + MoCl(NCMe) → Mo(NCMe) + Cl⁻ (L = NCMe, acetonitrile)", "note": "Mo(NCMe) has 1 further Mo–C contact at a bonding distance (2.03 Å). The quartet of MoCl(NCMe) lies too close to its sextet to be sure of its spin.", "ωB97M-V": 1.0, "PBE0-D3(BJ)": 0.98, "r²SCAN-D4": 0.94, "B2GP-PLYP-D3(BJ)": 1.06, "CCSD(T)": 1.01}], "agreement": {"margin": 0.05, "all methods": {"on_each_member's_sign": {"agree": 3, "disagree": 0}, "on_each_pair's_order": {"agree": 3, "disagree": 0}}, "PBE0-D3(BJ) against ωB97M-V": {"on_each_member's_sign": {"agree": 3, "disagree": 0}, "on_each_pair's_order": {"agree": 3, "disagree": 0}, "mean_difference": -0.0333, "mean_absolute_difference_as_percent_of_the_mean_size": 3.2, "mean_absolute_difference_in_changes_between_members_as_percent_of_their_mean_size": 21.3}, "r²SCAN-D4 against ωB97M-V": {"on_each_member's_sign": {"agree": 3, "disagree": 0}, "on_each_pair's_order": {"agree": 3, "disagree": 0}, "mean_difference": -0.0567, "mean_absolute_difference_as_percent_of_the_mean_size": 4.5, "mean_absolute_difference_in_changes_between_members_as_percent_of_their_mean_size": 14.9}, "B2GP-PLYP-D3(BJ) against ωB97M-V": {"on_each_member's_sign": {"agree": 3, "disagree": 0}, "on_each_pair's_order": {"agree": 3, "disagree": 0}, "mean_difference": 0.0733, "mean_absolute_difference_as_percent_of_the_mean_size": 5.8, "mean_absolute_difference_in_changes_between_members_as_percent_of_their_mean_size": 12.8}, "CCSD(T) against ωB97M-V": {"on_each_member's_sign": {"agree": 3, "disagree": 0}, "on_each_pair's_order": {"agree": 3, "disagree": 0}, "mean_difference": 0.00333, "mean_absolute_difference_as_percent_of_the_mean_size": 1.3, "mean_absolute_difference_in_changes_between_members_as_percent_of_their_mean_size": 8.5}}}, {"quantity": "the threshold at 0 K of dissociative ionisation, in eV", "methods_and_checks": ["A threshold is the least energy that an electron has to bring for the parts at rest, with no barrier or resonance calculated, and a negative one means that the step gives out energy. Single points in PySCF, in a triple-zeta basis with diffuse functions (quadruple zeta for CCSD(T)), on ωB97X-D3(BJ) structures, with a shared spin–orbit shift and, unless the value is vertical, zero-point energy. A member may never have been made. Each ion has the lowest form that any start reached. Other isomers weren't searched for, and may lie lower. The check that follows covers only the members that are marked as within it. On 16 measured thresholds of dissociative ionisation (of halomethanes, three hydrides and three carbonyls), ωB97M-V is off by a mean of 0.25 eV (2.1%), which passes the limit of 3% that was set beforehand, as do its trends."], "members": [{"member": "e⁻ + MoCl(CO) → Mo(CO)⁺ + Cl + 2 e⁻ (L = CO, carbonyl)", "ωB97M-V": 11.03, "PBE0-D3(BJ)": 11.22, "r²SCAN-D4": 11.44, "B2GP-PLYP-D3(BJ)": 11.1, "CCSD(T)": 11.1}, {"member": "e⁻ + MoCl(PMe3) → Mo(PMe3)⁺ + Cl + 2 e⁻ (L = PMe3, trimethylphosphine)", "ωB97M-V": 9.92, "PBE0-D3(BJ)": 9.9, "r²SCAN-D4": 10.01, "B2GP-PLYP-D3(BJ)": 9.9, "CCSD(T)": 9.99}, {"member": "e⁻ + MoCl(NCMe) → Mo(NCMe)⁺ (rearranged) + Cl + 2 e⁻ (L = NCMe, acetonitrile)", "note": "Mo(NCMe)⁺ has 1 stretched or broken Mo–C bond (3.28 Å). So this value isn't comparable with an intact ion's. The quartet of MoCl(NCMe) lies too close to its sextet to be sure of its spin.", "ωB97M-V": 9.99, "PBE0-D3(BJ)": 10.15, "r²SCAN-D4": 10.32, "B2GP-PLYP-D3(BJ)": 10.08, "CCSD(T)": 10.12}], "agreement": {"margin": 0.05, "all methods": {"on_each_member's_sign": {"agree": 3, "disagree": 0}, "on_each_pair's_order": {"agree": 3, "disagree": 0}}, "PBE0-D3(BJ) against ωB97M-V": {"on_each_member's_sign": {"agree": 3, "disagree": 0}, "on_each_pair's_order": {"agree": 3, "disagree": 0}, "mean_difference": 0.11, "mean_absolute_difference_as_percent_of_the_mean_size": 1.2, "mean_absolute_difference_in_changes_between_members_as_percent_of_their_mean_size": 18.9}, "r²SCAN-D4 against ωB97M-V": {"on_each_member's_sign": {"agree": 3, "disagree": 0}, "on_each_pair's_order": {"agree": 3, "disagree": 0}, "mean_difference": 0.277, "mean_absolute_difference_as_percent_of_the_mean_size": 2.7, "mean_absolute_difference_in_changes_between_members_as_percent_of_their_mean_size": 28.8}, "B2GP-PLYP-D3(BJ) against ωB97M-V": {"on_each_member's_sign": {"agree": 3, "disagree": 0}, "on_each_pair's_order": {"agree": 3, "disagree": 0}, "mean_difference": 0.0467, "mean_absolute_difference_as_percent_of_the_mean_size": 0.6, "mean_absolute_difference_in_changes_between_members_as_percent_of_their_mean_size": 9.9}, "CCSD(T) against ωB97M-V": {"on_each_member's_sign": {"agree": 3, "disagree": 0}, "on_each_pair's_order": {"agree": 3, "disagree": 0}, "mean_difference": 0.09, "mean_absolute_difference_as_percent_of_the_mean_size": 0.9, "mean_absolute_difference_in_changes_between_members_as_percent_of_their_mean_size": 5.4}}}, {"quantity": "the threshold at 0 K of dissociative attachment, with the electron on what remains, in eV", "methods_and_checks": ["A threshold is the least energy that an electron has to bring for the parts at rest, with no barrier or resonance calculated, and a negative one means that the step gives out energy. Single points in PySCF, in a triple-zeta basis with diffuse functions (quadruple zeta for CCSD(T)), on ωB97X-D3(BJ) structures, with a shared spin–orbit shift and, unless the value is vertical, zero-point energy. A member may never have been made. Each ion has the lowest form that any start reached. Other isomers weren't searched for, and may lie lower. Thresholds of attachment aren't checked against measurements."], "members": [{"member": "e⁻ + MoCl(CO) → Mo(CO)⁻ + Cl (L = CO, carbonyl)", "note": "The methods disagree on the spin of Mo(CO)⁻: the doublet is lower in B2GP-PLYP-D3(BJ), by up to 0.11 eV. The relaxed Mo(CO)⁻ is taken as the quartet in every method. In ωB97M-V, Mo(CO)⁻ is a mixture of spins (⟨S²⟩ is 4.20, against 3.75 for a pure quartet), and no energy is corrected for that.", "ωB97M-V": 4.03, "PBE0-D3(BJ)": 4.01, "r²SCAN-D4": 4.04, "B2GP-PLYP-D3(BJ)": 4.11, "CCSD(T)": 3.79}, {"member": "e⁻ + MoCl(PMe3) → Mo(PMe3)⁻ (as loosely held pieces) + Cl (L = PMe3, trimethylphosphine)", "note": "Mo(PMe3)⁻ has 1 stretched or broken Mo–P bond (5.03 Å). Without the long bond, its pieces are Mo (Hirshfeld charge -0.84) and C3H9P (Hirshfeld charge -0.16). So this value isn't comparable with an intact ion's.", "ωB97M-V": 4.61, "PBE0-D3(BJ)": 4.9, "r²SCAN-D4": 4.94, "B2GP-PLYP-D3(BJ)": 4.85, "CCSD(T)": 4.54}, {"member": "e⁻ + MoCl(NCMe) → Mo(NCMe)⁻ (rearranged) + Cl (L = NCMe, acetonitrile)", "note": "Mo(NCMe)⁻ has 1 stretched or broken Mo–N bond (3.40 Å), 1 stretched or broken C–C bond (4.50 Å) and 1 new Mo–C contact at a bonding distance (2.27 Å). So this value isn't comparable with an intact ion's. That form came from a start with a ligand already split, which anions with most other ligands didn't have. The quartet of MoCl(NCMe) lies too close to its sextet to be sure of its spin.", "ωB97M-V": 2.21, "PBE0-D3(BJ)": 2.42, "r²SCAN-D4": 2.46, "B2GP-PLYP-D3(BJ)": 2.27, "CCSD(T)": 2.11}], "agreement": {"margin": 0.05, "all methods": {"on_each_member's_sign": {"agree": 3, "disagree": 0}, "on_each_pair's_order": {"agree": 3, "disagree": 0}}, "PBE0-D3(BJ) against ωB97M-V": {"on_each_member's_sign": {"agree": 3, "disagree": 0}, "on_each_pair's_order": {"agree": 3, "disagree": 0}, "mean_difference": 0.16, "mean_absolute_difference_as_percent_of_the_mean_size": 4.8, "mean_absolute_difference_in_changes_between_members_as_percent_of_their_mean_size": 12.9}, "r²SCAN-D4 against ωB97M-V": {"on_each_member's_sign": {"agree": 3, "disagree": 0}, "on_each_pair's_order": {"agree": 3, "disagree": 0}, "mean_difference": 0.197, "mean_absolute_difference_as_percent_of_the_mean_size": 5.4, "mean_absolute_difference_in_changes_between_members_as_percent_of_their_mean_size": 13.3}, "B2GP-PLYP-D3(BJ) against ωB97M-V": {"on_each_member's_sign": {"agree": 3, "disagree": 0}, "on_each_pair's_order": {"agree": 3, "disagree": 0}, "mean_difference": 0.127, "mean_absolute_difference_as_percent_of_the_mean_size": 3.5, "mean_absolute_difference_in_changes_between_members_as_percent_of_their_mean_size": 7.5}, "CCSD(T) against ωB97M-V": {"on_each_member's_sign": {"agree": 3, "disagree": 0}, "on_each_pair's_order": {"agree": 3, "disagree": 0}, "mean_difference": -0.137, "mean_absolute_difference_as_percent_of_the_mean_size": 3.8, "mean_absolute_difference_in_changes_between_members_as_percent_of_their_mean_size": 7.1}}}]}